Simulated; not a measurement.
{"formula": "Rb3Tl3HgF8", "space_group": "R-3m", "property": "refractive index and optical absorption", "method": {"name": "r²SCAN by independent particles, moved to HSE06's gap, without excitons, local fields, phonons or spin–orbit coupling", "program": "dft", "known_error": "In our tests on 54 crystals with direct gaps over 1.2 eV, it missed the refractive index measured below the gap by 3% on average, while Abbe numbers were about a quarter too high, and absorption near the edge was often only half the measured."}, "notes": ["If p, d or f levels of Tl and Hg form a band edge, spin–orbit coupling mixes them, which can brighten a weak or forbidden transition, though not one that parity forbids, and can shrink the spread between polarisations.", "The onsets rest on HSE06's gap, which is too narrow in such halides, and leave out excitons, which lower a real edge and so take back part of that error. In our tests on five, that gap lay from 1.5 eV under the measured edge of absorption to 0.3 above it.", "In our tests on five halides of Tl or Pb, HSE06's gap with the coupling was 0.4 to 1.0 eV narrower than the measured one.", "Coordinates of k are in the reciprocal axes of the conventional cell.", "The remaining notes are on the crystal's structure and ground state.", "Without spin–orbit coupling, the gap in r²SCAN of a halide of Tl or Pb is typically about 10% too narrow."], "structure": {"cell": {"a": 7.855, "c": 19.058}, "sites": [["Rb", "9d", 0.5, 0, 0.5], ["Tl", "9e", 0.5, 0, 0], ["Hg", "3b", 0, 0, 0.5], ["F", "6c", 0, 0, 0.2499], ["F", "18h", 0.1399, 0.8601, 0.571]], "relaxed_in": "r²SCAN", "starting_structure": "a calculated one from the Alexandria database"}, "values": {"refractive_index_at_long_wavelengths": 1.67, "electronic_permittivity": 2.79, "refractive_index_at_589_nm": 1.7, "refractive_index_at_589_nm_by_polarisation": {"across c": 1.7, "along c": 1.71}, "birefringence_at_long_wavelengths": 0.006, "birefringence_at_589_nm": 0.007, "abbe_number": 28, "onset_of_direct_absorption_at_1_per_μm_eV": 4.31, "onset_above_band_gap_eV": 0.2, "onset_of_direct_absorption_at_10_per_μm_eV": 4.93, "direct_absorption_at_589_nm_per_μm": 0, "efficiency_of_an_ideal_solar_cell_0.5_μm_thick_by_direct_absorption_percent": 0.0}, "ground_state": {"method": "r²SCAN", "program": "dft", "energy_above_hull_meV_per_atom": 59, "magnetic_order": "none"}, "notes_on_the_results": {"notes": ["Every transition is moved up by 0.84 eV, which makes the least direct gap 4.14 eV, as in HSE06. The band gap in HSE06 is 4.12 eV, and without phonons nothing is absorbed between the two.", "The transition across r²SCAN's least direct gap, at the zone-boundary point k = (0, 0, 1.5), is weak: its Kane energy 2|p|²/m is 0.31 eV, as a mean over polarisations (0.46 across c and 0.00 along c). That is summed over the 2 transitions within about 0.03 eV of the lowest. The first transition at that point whose mean Kane energy is 1 eV or more lies 0.44 eV higher.", "Some polarisation reaches 1 per μm at 4.23 eV, and at 4.58 eV all of them do, a spread of 0.35 eV. By axis, it is first reached at 4.23 eV across c and 4.58 eV along c.", "Up to 11 eV, the mean ε₂, smoothed by 0.1 eV, has 5 peaks, of which the lowest in energy and the most prominent are 1.1 at 5.0 eV, 2.3 at 6.2 eV, 4.1 at 7.5 eV and 1.8 at 9.2 eV.", "Spin–orbit coupling, which is left out, narrows the band gap by 0.06 eV, but hardly changes the least direct one."]}, "run_times": {"this_property": ["HSE06 single point with band energies (15 atoms, 16 k-points, bands at 2 k-points): 16 s on 16 vCPUs (Intel Xeon).", "r²SCAN single point with independent-particle optics (15 atoms, 4×4×4 k-mesh, 135 bands, k·p interpolation between the k-points): 70 s on 4 vCPUs (Intel Xeon).", "r²SCAN single point with independent-particle optics (15 atoms, 4×4×4 k-mesh, 1 k-point for the optics, 29 empty bands): 23 s on 4 vCPUs (Intel Xeon).", "Together these used 10 vCPU-minutes."]}}